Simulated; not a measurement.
{"formula": "La3Co7B2", "space_group": "C2/m", "property": "Bader charges", "method": {"name": "r²SCAN, with Bader's analysis of the density", "program": "our DFT code", "known_error": "In our tests on over 100 crystals, our DFT code's and VASP's mean charges of an element differed by 0.01 e in the median, and by about 0.3 e at most, in perchlorates, where our DFT code's match a calculation with all the electrons."}, "notes": ["Sites are numbered by element in the order of the structure's list, and are given only where an element's atoms differ by 0.05 e or more.", "A Bader charge is not an oxidation state: in a salt it's usually smaller, and in an alloy it also counts how the atoms share the space.", "Our own script averages the atoms' charges, and gives any maximum of the density on a bond between two like atoms of a non-metal or metalloid to those atoms.", "Electrons between the atoms, as in an electride, count as an atom's unless the density has a maximum there.", "The remaining notes are on the crystal's structure and ground state.", "r²SCAN puts the magnetic metals Cr, Fe and Co too low in energy beside many of their compounds, so one that has been made can seem unstable, most of all where that element is among its competing phases.", "r²SCAN can give a metal moments that are too large, or that the real one lacks, and can choose the wrong order."], "structure": {"cell": {"a": 9.286, "b": 5.143, "c": 7.898, "beta": 115.72}, "sites": [["La", "2a", 0, 0, 0], ["La", "4i", 0.1412, 0, 0.4364], ["Co", "2d", 0, 0.5, 0.5], ["Co", "4i", 0.4375, 0, 0.8089], ["Co", "8j", 0.1771, 0.2591, 0.8007], ["B", "4i", 0.3299, 0, 0.9897]], "relaxed_in": "r²SCAN", "starting_structure": "a guess, made by putting other elements into a known structure and scaling its cell"}, "values": {"mean_charges_e": {"La": 1.13, "Co": -0.33, "B": -0.53}, "charges_of_unlike_sites_e": {"La1": 1.29, "La2": 1.05, "Co1": -0.47, "Co2": -0.32, "Co3": -0.3}, "mean_basin_volumes_Å3": {"La": 19.2, "Co": 13.6, "B": 8.7}}, "ground_state": {"method": "r²SCAN", "program": "our DFT code", "energy_above_hull_meV_per_atom": 119, "magnetic_order": "ferrimagnetic"}, "notes_on_the_results": {"notes": ["The remaining notes are on the crystal's structure and ground state.", "The crystal's relaxation began in space group R-3m with 12 atoms in the primitive cell, and didn't keep that symmetry."]}, "run_times": {"this_property": ["Our DFT code, r²SCAN single point with Bader charges (12 atoms, 784 k-points, spin-polarised): 74 s on 16 vCPUs (AMD EPYC)."]}}